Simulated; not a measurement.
{"material": "amorphous La₀.₉Ca₀.₁O₁.₄₅ on GaN", "family": "amorphous insulators on GaN and silicon carbide", "design": {"channel": "GaN", "host": "La", "guest": "Ca", "share": 0.1, "nitrogen": 0}, "what": "one cell of amorphous La₀.₉Ca₀.₁O₁.₄₅", "formula": "Ca4La34O55", "method": "Quenched from the melt with the learned potential PET-MAD, which also gave the vibrations, and relaxed with its cell in r²SCAN (our DFT code). The gap with vibrations is from one snapshot, so its difference from the gap at rest is noisy. A gap is at Γ. It passes over one filled level for every 20 anions, and up to as many empty ones that are spread over fewer than ten atoms. The optical permittivity is from r²SCAN in VASP.", "check_against_measurements": {"summary": "Barriers for holes were compared with 18 photoemission values from three groups, mostly of simple oxides on GaN. A change of insulator within one group's values was 0.63 eV off, against 1.03 eV for predicting no change, but among the metal oxides alone it was hardly better than predicting no change. Barriers for electrons failed the same check (1.6 eV off, no better than no change), and oxynitrides, the interface's own dipole and the other properties are unchecked.", "properties": {"barrier for holes": {"bar": "missed, with an error in a change of 0.63 eV, where 0.5 was allowed and predicting no change gives 1.03", "least_change_taken_as_resolved": "0.65 eV"}}, "failed": {"barrier for electrons": "an error in a change of 1.63 eV, against a bar of 0.50 and 1.60 for predicting no change"}}, "known_limit": "Against 12 measured cases on GaN and SiC, ten of this method's conduction edges were within about 0.8 eV, as often high as low. MgO's was about 3 eV too low, and that of an oxide of Al and Ti 1.5 eV too high. So a change in the barrier for electrons between insulators was no better than predicting none.", "caveats": ["By our own rule, a cell is partly crystallised if its cations' strongest Bragg peak is over half a perfect crystal's. Glassy ones have 0.15 to 0.4 of it, and some lie between.", "The hybrid's gaps of these glasses can miss those of real films by about 2 eV either way. Silica's is 9.9 eV against a measured 8.9 (Afanas'ev and Stesmans, 2000), and MgO's barriers on GaN are 2.3 eV for holes and 0.1 for electrons, against a measured 1.2 and 2.8 (Supardan and colleagues, 2019)."], "quench_ps": 13.8, "partly_crystallised": false, "density_g_cm3": 5.73, "optical_permittivity_zz": 4.088, "gap_ev": {"r2scan": 3.553, "hse06": 4.509, "dielectric_dependent_pbe0": 5.197, "dielectric_dependent_pbe0_with_vibrations": 4.942}, "cations": {"Ca": {"anions_around": 5.0, "median_bond_angstrom": 2.344}, "La": {"anions_around": 6.029, "median_bond_angstrom": 2.433}}, "largest_force_left_ev_angstrom": 0.053, "structure_from_learned_potential": {"lattice_angstrom": [[11.811, 0.0, 0.0], [0.0, 11.811, 0.0], [0.0, 0.0, 11.811]], "sites_fractional": [["O", 0.3981, 0.6714, 0.5504], ["O", 0.4294, 0.1831, 0.6842], ["La", 0.9955, 0.4445, 0.2555], ["La", 0.9372, 0.926, 0.0198], ["O", 0.0376, 0.1079, 0.375], ["La", 0.4827, 0.2933, 0.5106], ["La", 0.7839, 0.3236, 0.482], ["La", 0.1116, 0.9346, 0.2874], ["O", 0.421, 0.4062, 0.8345], ["O", 0.5112, 0.4751, 0.6119], ["O", 0.9929, 0.5264, 0.8112], ["O", 0.9975, 0.8107, 0.1726], ["O", 0.4155, 0.6751, 0.834], ["La", 0.0688, 0.4087, 0.9714], ["La", 0.6076, 0.0925, 0.732], ["O", 0.2586, 0.9513, 0.4265], ["O", 0.4946, 0.8762, 0.0777], ["O", 0.0741, 0.2323, 0.8835], ["O", 0.2192, 0.3823, 0.659], ["La", 0.0265, 0.4392, 0.6349], ["La", 0.1366, 0.6812, 0.1184], ["O", 0.5133, 0.1451, 0.1261], ["O", 0.7916, 0.1085, 0.4059], ["La", 0.2767, 0.2543, 0.7929], ["O", 0.8239, 0.346, 0.2794], ["O", 0.0384, 0.2942, 0.1476], ["O", 0.0331, 0.0473, 0.1401], ["La", 0.8235, 0.7211, 0.1944], ["O", 0.0837, 0.429, 0.4317], ["O", 0.1864, 0.5716, 0.9408], ["Ca", 0.49, 0.2696, 0.9907], ["O", 0.3227, 0.3756, 0.4208], ["O", 0.9958, 0.8427, 0.6753], ["O", 0.489, 0.1065, 0.4444], ["O", 0.6039, 0.4017, 0.3883], ["La", 0.6412, 0.9691, 0.4617], ["La", 0.4044, 0.7733, 0.245], ["O", 0.177, 0.1255, 0.635], ["O", 0.758, 0.8594, 0.0787], ["O", 0.9558, 0.5758, 0.1113], ["La", 0.5375, 0.7646, 0.7043], ["La", 0.1597, 0.2426, 0.4578], ["O", 0.9152, 0.0192, 0.839], ["O", 0.2382, 0.8822, 0.6957], ["La", 0.3394, 0.542, 0.6883], ["La", 0.8483, 0.2066, 0.9005], ["La", 0.378, 0.5423, 0.9802], ["O", 0.642, 0.2298, 0.8738], ["O", 0.8111, 0.1057, 0.058], ["La", 0.1843, 0.1548, 0.0793], ["Ca", 0.5941, 0.3833, 0.7555], ["La", 0.0905, 0.7052, 0.8111], ["O", 0.6302, 0.9263, 0.8528], ["La", 0.6668, 0.455, 0.2061], ["La", 0.4161, 0.0552, 0.2615], ["La", 0.3451, 0.3767, 0.2187], ["O", 0.2826, 0.3272, 0.0228], ["O", 0.3286, 0.7091, 0.0773], ["La", 0.111, 0.0117, 0.7891], ["O", 0.206, 0.7334, 0.3156], ["La", 0.827, 0.5756, 0.9208], ["La", 0.3328, 0.89, 0.9711], ["La", 0.1478, 0.8065, 0.5381], ["La", 0.5613, 0.5919, 0.4582], ["Ca", 0.6186, 0.7658, 0.9836], ["La", 0.8092, 0.8597, 0.7639], ["La", 0.9305, 0.0536, 0.534], ["O", 0.6991, 0.612, 0.0812], ["O", 0.6563, 0.2637, 0.618], ["O", 0.5395, 0.8904, 0.3237], ["O", 0.1908, 0.5048, 0.2155], ["La", 0.3461, 0.0182, 0.5851], ["O", 0.2712, 0.959, 0.1529], ["O", 0.2702, 0.1995, 0.2629], ["La", 0.244, 0.5616, 0.4107], ["O", 0.9564, 0.254, 0.5638], ["O", 0.6818, 0.7551, 0.5554], ["O", 0.9183, 0.7497, 0.8984], ["O", 0.6909, 0.6853, 0.8136], ["Ca", 0.6364, 0.0133, 0.0509], ["O", 0.5054, 0.4218, 0.102], ["O", 0.7626, 0.0037, 0.6302], ["O", 0.8492, 0.502, 0.5629], ["O", 0.2708, 0.0751, 0.9035], ["La", 0.8521, 0.6869, 0.5051], ["O", 0.5212, 0.9403, 0.6248], ["O", 0.7533, 0.6148, 0.346], ["La", 0.8934, 0.1603, 0.2305], ["O", 0.4331, 0.5857, 0.309], ["O", 0.9708, 0.8452, 0.4362], ["O", 0.133, 0.8542, 0.9396], ["O", 0.8628, 0.385, 0.9628], ["O", 0.1438, 0.6195, 0.6071]]}, "structure_after_r2scan": {"lattice_angstrom": [[11.884, 0.353, 0.442], [0.353, 11.714, 0.463], [0.442, 0.463, 12.042]], "sites_fractional": [["O", 0.3804, 0.6011, 0.4766], ["O", 0.4262, 0.1757, 0.6687], ["La", 0.9808, 0.434, 0.2561], ["La", 0.9275, 0.9246, 0.0369], ["O", 0.0167, 0.1087, 0.3635], ["La", 0.4713, 0.2948, 0.4962], ["La", 0.7931, 0.3455, 0.4919], ["La", 0.0953, 0.9224, 0.2896], ["O", 0.4253, 0.418, 0.8164], ["O", 0.5394, 0.5765, 0.6529], ["O", 0.0217, 0.5405, 0.809], ["O", 0.9777, 0.7975, 0.1935], ["O", 0.4669, 0.7339, 0.8898], ["La", 0.0783, 0.4146, 0.9661], ["La", 0.6029, 0.1022, 0.7272], ["O", 0.2315, 0.9707, 0.4362], ["O", 0.4869, 0.8859, 0.1057], ["O", 0.0823, 0.2697, 0.8254], ["O", 0.241, 0.409, 0.6377], ["La", 0.0265, 0.4073, 0.6582], ["La", 0.1351, 0.6788, 0.126], ["O", 0.4893, 0.1523, 0.123], ["O", 0.778, 0.0732, 0.3909], ["La", 0.2894, 0.267, 0.7824], ["O", 0.8086, 0.3433, 0.2778], ["O", 0.0362, 0.293, 0.1344], ["O", 0.0205, 0.0396, 0.1394], ["La", 0.8096, 0.6972, 0.1976], ["O", 0.0557, 0.3928, 0.4384], ["O", 0.2021, 0.5794, 0.9486], ["Ca", 0.4838, 0.2817, 0.9801], ["O", 0.3151, 0.3481, 0.3892], ["O", 0.0336, 0.8968, 0.6892], ["O", 0.4684, 0.1109, 0.4365], ["O", 0.6016, 0.42, 0.4023], ["La", 0.6375, 0.9511, 0.4613], ["La", 0.4053, 0.7501, 0.2601], ["O", 0.1967, 0.1374, 0.623], ["O", 0.7478, 0.8584, 0.0987], ["O", 0.9657, 0.5673, 0.1004], ["La", 0.5718, 0.7579, 0.7163], ["La", 0.1536, 0.2072, 0.4358], ["O", 0.9177, 0.0404, 0.859], ["O", 0.2662, 0.7531, 0.6874], ["La", 0.343, 0.5647, 0.669], ["La", 0.8264, 0.219, 0.9029], ["La", 0.3925, 0.5646, 0.9663], ["O", 0.636, 0.2459, 0.8605], ["O", 0.7925, 0.1127, 0.0663], ["La", 0.177, 0.1399, 0.0769], ["Ca", 0.6096, 0.4082, 0.7379], ["La", 0.1066, 0.7225, 0.8259], ["O", 0.6493, 0.9581, 0.8747], ["La", 0.6414, 0.4565, 0.2036], ["La", 0.4037, 0.0369, 0.26], ["La", 0.318, 0.3527, 0.1947], ["O", 0.2755, 0.3101, 0.0018], ["O", 0.3337, 0.6966, 0.0969], ["La", 0.0986, 0.0585, 0.7797], ["O", 0.2009, 0.7285, 0.325], ["La", 0.8429, 0.5834, 0.9174], ["La", 0.3368, 0.8854, 0.9849], ["La", 0.1509, 0.8005, 0.5356], ["La", 0.584, 0.6124, 0.4546], ["Ca", 0.6183, 0.7748, 0.9976], ["La", 0.8252, 0.8871, 0.7848], ["La", 0.9145, 0.0394, 0.5263], ["O", 0.7112, 0.6021, 0.0696], ["O", 0.6398, 0.2821, 0.6074], ["O", 0.4957, 0.8719, 0.3701], ["O", 0.1778, 0.4958, 0.2252], ["La", 0.3543, 0.0125, 0.5748], ["O", 0.2593, 0.9554, 0.1606], ["O", 0.2486, 0.1787, 0.2496], ["La", 0.2079, 0.5275, 0.4187], ["O", 0.9331, 0.2272, 0.5895], ["O", 0.6924, 0.7567, 0.5284], ["O", 0.9263, 0.7658, 0.9105], ["O", 0.7241, 0.7146, 0.8145], ["Ca", 0.6296, 0.0202, 0.0563], ["O", 0.4872, 0.4276, 0.095], ["O", 0.7479, 0.9948, 0.6314], ["O", 0.8367, 0.4799, 0.6138], ["O", 0.2583, 0.0716, 0.8914], ["La", 0.8805, 0.6643, 0.5161], ["O", 0.5214, 0.9388, 0.6381], ["O", 0.8277, 0.5775, 0.3667], ["La", 0.8736, 0.1598, 0.2287], ["O", 0.575, 0.6337, 0.2635], ["O", 0.9747, 0.848, 0.4622], ["O", 0.1436, 0.8393, 0.9666], ["O", 0.8708, 0.3874, 0.9472], ["O", 0.0768, 0.6138, 0.5569]]}, "run_times": ["r²SCAN and HSE06 on the channel's crystal in our DFT code (4 atoms): 11 s on 16 vCPUs (Intel Xeon).", "melt, quench and vibrations of the glass with PET-MAD, 6 runs (93 atoms): 1,670 to 1,795 s each on 4 vCPUs (AMD EPYC).", "r²SCAN relaxation of the glass in our DFT code, 6 runs (93 atoms): 299 to 1,258 s each on 16 vCPUs (AMD EPYC, Intel Xeon).", "levels of the glass in our DFT code, once with HSE06 and twice with dielectric-dependent PBE0, 6 runs (93 atoms): 325 to 815 s each on 16 vCPUs (AMD EPYC, Intel Xeon).", "melt and quench of the insulator on the channel with PET-MAD, 10 runs (275 atoms): 1,062 to 3,047 s each on 16 vCPUs (AMD EPYC).", "r²SCAN relaxation of the stack in our DFT code, 10 runs (365 atoms): 482 to 2,438 s each on 16 vCPUs (AMD EPYC, Intel Xeon)."]}